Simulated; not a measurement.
{"formula": "Fr2NaCmF6", "space_group": "Fm-3m", "property": "band gap", "method": {"name": "HSE06, without phonons or spin–orbit coupling, but for the values that name the coupling", "program": "dft", "known_error": "We have no test on such magnets, and in our tests on four magnetic dioxides of actinides HSE06 missed the measured gap by 0.3 eV on average."}, "notes": ["That is with the moments along c, and is only an estimate, since a magnet's band edges may be other states in the two methods.", "The remaining notes are on the crystal's structure and ground state.", "Nearly all the compounds of Cm and Fr from which the hull is built are copies of like elements' compounds, so a missing competing phase is likelier than usual.", "r²SCAN can choose the wrong magnetic order, or give one to a crystal that really has none."], "caution": "The crystal's structure or ground state is in some doubt; see the notes after the results.", "structure": {"cell": {"a": 9.262}, "sites": [["Fr", "8c", 0.25, 0.25, 0.25], ["Na", "4a", 0, 0, 0], ["Cm", "4b", 0.5, 0.5, 0.5], ["F", "24e", 0.2539, 0, 0]], "relaxed_in": "r²SCAN", "starting_structure": "a guess, made by putting other elements into another crystal's structure, with its cell estimated from like compounds, by learned potentials and a fit to DFT's volumes"}, "values": {"band_gap_eV": 6.15, "gap_type": "direct", "valence_top_at": "Γ", "conduction_bottom_at": "Γ", "least_direct_gap_eV": 6.15, "band_gap_with_spin_orbit_eV": 5.41}, "ground_state": {"method": "r²SCAN", "program": "dft", "energy_above_hull_meV_per_atom": 0, "band_gap_eV": 4.45, "band_gap_with_spin_orbit_eV": 3.71, "magnetic_order": "ferromagnetic", "kind_of_order_is_decided_in_this_method": false}, "notes_on_the_results": {"notes": ["Both edges belong to the majority spin.", "The gap with spin–orbit coupling is HSE06's, less the 0.74 eV that the coupling takes from the gap in r²SCAN on this structure.", "The remaining notes are on the crystal's structure and ground state.", "The magnetic order is undecided, since the lowest states are too close to rank with confidence."]}, "run_times": {"this_property": ["HSE06 single point with band energies (10 atoms, 3×3×3 k-mesh, bands at 4 k-points, spin-polarised): 94 s on 16 vCPUs (AMD EPYC)."]}}